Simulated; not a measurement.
{"what": "Modifying a surface, as before an etch: added HCl, on bare Ge(100), with buckled dimers (p(2×2))", "coverage": "8 HCl molecules in the cell, which is 6.3 per nm², or 1 for each (1×1) cell of the unreconstructed face", "series": "The coverage changes, through 1, 2, 4, 6 and 8 in the cell.", "method": "Plane-wave PAW DFT in our DFT code, with a smooth cutoff centred on 570 eV, a Γ-centred 3×3 mesh, a dipole correction, and Gaussian smearing of 0.02 eV, extrapolated to zero. Slabs and gases were relaxed in r²SCAN+rVV10. RPBE, rev-vdW-DF2 and HSE06 are single points on the r²SCAN+rVV10 structures and lattice, and of those only rev-vdW-DF2 has dispersion. The cell keeps the untreated lattice, so a modified layer can be strained. Energies have no zero-point, thermal or spin–orbit terms, and none is a barrier. Each slab's energy had a search for lower electronic states, spin-polarised ones included (a lighter one in HSE06). Each gas is the lowest of a few shapes, in each functional's own lowest spin, which needn't be the measured ground state.", "starting_surface": "Ge₅₆H₁₆, over 128.0 Å². The slab was cut from the bulk crystal, with 7 atomic layers and an H-capped back. The lowest 2 layers and their H are held. The p(2×2) buckling stands in for the real face's closely related c(4×2).", "search": "Basin hopping with short anneals, on the learned potentials PET-MAD-XS and PET-MAD-S (1.6), which have no spin, tried 18,830 structures, with the added atoms on the surface, in its bonds and beneath it. From the lowest, 200 more were tried on another learned potential. The lowest structures on like materials and with other added elements were also tried here, first on a learned potential. The structure shown was missed by this coverage's own search, and made from the lowest with another element in the added one's place. The surface's own atoms could move, but none was added or lost. A structure didn't count if a molecule had come off (but for a hydride that hydrogen bonds hold), if two like added atoms had bonded, if one lay among the held atoms, or if it stood over 6 Å above the starting top. DFT calculated 21 of them and relaxed 21, with PET-MAD-S choosing the optimiser's steps. The lowest in this cell needn't be the real surface's form, nor one that it can reach.", "known_errors": "This kind's check against measurements passed for structures, and missed for energies and levels. In r²SCAN+rVV10, 25 bond lengths of adatoms on metals, Si and Ge were off by a mean 1.3% (0.03 Å), and the commonest site was right in all 30 layers, though for I on Ni(100) the lowest structure was a rebuilt one, and not the measured overlayer. It overbound H, O, Cl and I on metals by a mean 12% of the bond to the free atom (0.41 eV in 14 cases, against a mark of 8%), and by 28% in the four with a halogen. On those 14, rev-vdW-DF2 erred by 12% and RPBE by 5%. They take the lowest calculated coverage, which can be below the measured one. In r²SCAN+rVV10, eight changes of a work function, ionisation energy or electron affinity were off by a mean 38% (0.51 eV, against a mark of 25%), and 11 of 12 measured signs were right. The largest error was 87% (2.6 eV), for O on diamond, where the search found a rebuilt layer that the real surface needn't have. No binding energy was checked on a semiconductor. Against nine measured enthalpies of reactions among main-group gases, the bare electronic energies were off by a mean 2% (0.16 eV) in r²SCAN+rVV10, 8% in RPBE, 5% in rev-vdW-DF2 and 2% in HSE06. Against four of tungsten's fluorides, which also lack spin–orbit coupling, r²SCAN+rVV10 overbound by a mean 7% (0.9 eV). Removal energies haven't been checked against measurements, and aren't etch rates. They can jump by several eV between coverages, with how well the hole heals. Of about 1,600 whose remaining atoms another calculation also reached, a fifth were over 10% lower with the rest in its lowest known form. RPBE's removal energies can be far below the others'. In one test each on Si, TiN and HfO₂, relaxing the slabs in RPBE at its own volume raised them by 1, 5 and 19% (up to 0.65 eV), which closed under a fifth of that difference. A second search, twice as hard and from another seed, ended over 0.05 eV a cell above or below the first in 3 of 78 plain overlayers, and in 33 of 76 rebuilt layers. Those 33 differed by a median 3% of the mean reaction energy (0.04 eV), and four by over 10%. On the same structures and one k-point, VASP differed from our DFT code by a mean 0.7% in both 173 reaction energies (0.01 eV) and 100 removal energies (0.03 eV). Lower structures can still have been missed. A rebuilt layer's shift of levels depends on the structure that its search ended in, which all the methods share. In 76 such layers a second search moved it by a mean 22% (0.24 eV) in r²SCAN+rVV10, and by up to 2 eV, with a change of sign. It moved 78 plain overlayers' shifts by a mean 4%, and seven of those by 0.05 to 0.5 eV.", "lowest_structure_in_r²SCAN+rVV10": "Back bonds broken in the cell: 6. Added atoms that lie beneath a neighbour: 0. Atoms other than H, N, O, S and halogens that lie over 1.2 Å from the starting places that they best match: 2 Ge (up to 4.8 Å; 2 lifted by over 1.5 Å, and at most 2.8). Still whole: 0 of the 8 HCl. New bonds among the surface's own atoms: 2 Ge–Ge.", "reaction_energies_eV (negative is downhill)": [{"reaction": "HCl(g) → HCl(surface, split or whole)", "mean_from_the_starting_surface": {"r²SCAN+rVV10": -1.23, "RPBE": -0.66, "rev-vdW-DF2": -1.0, "HSE06": -1.0}, "methods_on_its_sign": "they agree", "mean_from_6_to_8_in_the_cell": {"r²SCAN+rVV10": -0.44, "RPBE": -0.23, "rev-vdW-DF2": -0.39, "HSE06": -0.3}}], "taking_off_an_atom": {"about": "The energy to take one atom of the surface into the gas, alone or with ligands from within 5 Å. PET-MAD-S ranked up to 12 unlike atoms that have enough within that reach, mostly with only their own and the nearest others, and DFT relaxed what the easiest of those left behind. That had no further search, so each value is an upper bound on its reaction's energy in this cell. A lone atom was taken from a modified site. Bonds and moves are net changes, since a like atom can drop into the hole. Only these products were tried.", "from_this_surface": [{"leaves_as": "GeH₂Cl(g)", "its_unpaired_electrons_in_r²SCAN+rVV10": 1, "energy_eV": {"r²SCAN+rVV10": 2.75, "RPBE": 2.03, "rev-vdW-DF2": 2.62, "HSE06": 2.48}, "methods_on_the_sign": "they agree", "bonds_cut": {"Ge–Ge": 1}, "its_ligands": "It had 3 of its 3 ligands already.", "atoms_tried": 7, "largest_move_of_the_rest_Å": 0.11}, {"leaves_as": "GeCl₂(g)", "its_unpaired_electrons_in_r²SCAN+rVV10": 0, "energy_eV": {"r²SCAN+rVV10": 1.84, "RPBE": 0.73, "rev-vdW-DF2": 1.3, "HSE06": 1.44}, "methods_on_the_sign": "they agree", "bonds_cut": {"Ge–H": 2, "Ge–Ge": 1, "Ge–Cl": 1}, "net_bonds_gained_by_the_rest": {"Ge–H": 3, "Ge–Ge": -1}, "its_ligands": "It had 1 of its 2 ligands, and took 1 from other atoms.", "atoms_tried": 6, "largest_move_of_the_rest_Å": 3.05, "with_the_rest_in_its_lowest_known_form": {"about": "Another calculation reached a lower structure of the remaining atoms, by taking GeCl₂ off the surface with added HCl (8 in the cell), in another structure of that surface. Getting there from this one may take several hops, which weren't calculated.", "energy_eV": {"r²SCAN+rVV10": 1.41, "RPBE": 0.55, "rev-vdW-DF2": 1.15, "HSE06": 0.97}}}, {"leaves_as": "GeCl₄(g)", "its_unpaired_electrons_in_r²SCAN+rVV10": 0, "energy_eV": {"r²SCAN+rVV10": 3.63, "RPBE": 2.26, "rev-vdW-DF2": 3.28, "HSE06": 3.06}, "methods_on_the_sign": "they agree", "bonds_cut": {"Ge–H": 2, "Ge–Ge": 1, "Ge–Cl": 3}, "net_bonds_gained_by_the_rest": {"Ge–H": 3, "Ge–Ge": -1}, "its_ligands": "It had 1 of its 4 ligands, and took 3 from other atoms.", "atoms_tried": 4, "largest_move_of_the_rest_Å": 3.06, "with_the_rest_in_its_lowest_known_form": {"about": "Another calculation reached a lower structure of the remaining atoms, by taking GeCl₄ off the surface with added HCl (8 in the cell), in another structure of that surface. Getting there from this one may take several hops, which weren't calculated.", "energy_eV": {"r²SCAN+rVV10": 2.81, "RPBE": 1.47, "rev-vdW-DF2": 2.46, "HSE06": 2.12}}}], "from_the_starting_surface": [{"leaves_as": "Ge(g)", "its_unpaired_electrons_in_r²SCAN+rVV10": 2, "energy_eV": {"r²SCAN+rVV10": 5.17, "RPBE": 4.04, "rev-vdW-DF2": 4.58, "HSE06": 4.93}, "methods_on_the_sign": "they agree", "bonds_cut": {"Ge–Ge": 3}, "atoms_tried": 4, "largest_move_of_the_rest_Å": 0.74}]}, "the_modified_layer": {"about": "All in r²SCAN+rVV10, as means over each group. For the surface's own atoms, two numbers are the values before and after the modification. Bonds are judged by distance. A back bond joins two of the starting surface's atoms, other than H and terminal groups, and counts as broken once it's 25% longer or another atom has gone into it. ICOHP (more negative for a stronger covalent bond, and not a bond energy) and the bond order ICOBI come from our DFT code's own, still provisional projection, and compare only between bonds of the same elements. Bader's charges are left out where their basins are in doubt. Löwdin's depend on the projection, and show only trends.", "added_atoms": [{"atoms": "8 Cl, bonded to 1 Ge", "height_over_those_Å": 1.37, "Bader_charge_e": -0.54, "Löwdin_charge_e": -0.24, "Cl–Ge": {"length_Å": 2.169, "ICOHP_eV": -6.25, "ICOBI": 0.88}}, {"atoms": "8 H, bonded to 1 Ge", "height_over_those_Å": 0.68, "Bader_charge_e": -0.27, "Löwdin_charge_e": -0.01, "H–Ge": {"length_Å": 1.522, "ICOHP_eV": -6.13, "ICOBI": 0.92}}], "lowest_and_highest_added_atom_over_the_starting_top_Å": [-0.8, 2.8], "mean_distance_to_the_nearest_like_added_atom_Å": {"H": 2.13, "Cl": 3.72}, "the_surface's_atoms": [{"atoms": "2 Ge, bonded to 1 Cl of the added atoms", "rise_Å": 0.41, "Bader_charge_e": [0.03, 0.5], "change_of_Löwdin_charge_e": 0.13, "back_bonds_an_atom": {"before": 3.0, "kept": 3.0}, "kept_back_bonds": {"to": "Ge", "length_Å": [2.471, 2.469], "ICOHP_eV": [-5.13, -5.03], "ICOBI": [0.932, 0.848]}}, {"atoms": "2 Ge, bonded to 2 Cl of the added atoms", "rise_Å": -0.36, "Bader_charge_e": [0.1, 0.92], "change_of_Löwdin_charge_e": 0.66, "back_bonds_an_atom": {"before": 3.0, "kept": 2.0, "broken": 1.0}, "kept_back_bonds": {"to": "Ge", "length_Å": [2.527, 2.439], "ICOHP_eV": [-4.56, -5.27], "ICOBI": [0.847, 0.846]}}, {"atoms": "2 lifted Ge, bonded to 1 Cl and 2 H of the added atoms", "rise_Å": 2.82, "Bader_charge_e": [0.03, 1.2], "change_of_Löwdin_charge_e": 0.35, "back_bonds_an_atom": {"before": 3.0, "kept": 0.0, "broken": 3.0, "new": {"Ge": 1.0}}}, {"atoms": "4 Ge, bonded to 1 H of the added atoms", "rise_Å": -0.05, "Bader_charge_e": [-0.06, 0.32], "change_of_Löwdin_charge_e": 0.1, "back_bonds_an_atom": {"before": 4.0, "kept": 3.0, "broken": 1.0}, "kept_back_bonds": {"to": "Ge", "length_Å": [2.501, 2.438], "ICOHP_eV": [-4.71, -5.29], "ICOBI": [0.833, 0.902]}}], "broken_back_bonds_in_the_cell": 6}, "levels_eV": {"about": "The edges are the highest filled and lowest empty levels on the mesh, from the vacuum over the top face. The whole slab's are often states of its untreated back, so the upper half's take only levels with a third or more of their weight above about the starting slab's middle, and can jump by 1 eV or more as a level crosses that share. They are a thin slab's, which may be surface states, and aren't the bulk's ionisation energy or electron affinity.", "edges": {"r²SCAN+rVV10": {"before": {"whole_slab": [-4.97, -4.65], "upper_half": [-4.97, -4.65]}, "after": {"whole_slab": [-6.11, -4.58], "upper_half": [-6.11, -4.58]}}, "HSE06": {"before": {"whole_slab": [-5.07, -4.41], "upper_half": [-5.07, -4.41]}, "after": {"whole_slab": [-6.35, -4.42], "upper_half": [-6.35, -4.42]}}}, "rise_of_the_vacuum_level_over_the_held_atoms'_potential": {"r²SCAN+rVV10": 1.0, "RPBE": 1.07, "rev-vdW-DF2": 1.07, "HSE06": 1.12}}, "other_structures": {"others_that_r²SCAN+rVV10_relaxed_to_within_0.01_to_0.2_eV_a_cell": 0, "some_with_other_sites_or_bonds (which needn't be the next lowest)": [{"r²SCAN+rVV10_energy_above_this_one_eV_a_cell": 0.37, "added_atoms": "8 Cl bonded to 1 Ge; 8 H bonded to 1 Ge. Broken bonds of the surface's own: 4."}]}, "structure": {"about": "Relaxed in r²SCAN+rVV10, in Cartesian Å, and without its 48 deepest atoms.", "cell": [[11.313, 0.0, 0.0], [0.0, 11.313, 0.0], [0.0, 0.0, 29.0]], "added": ["Cl 9.55 9.84 14.47", "Cl 3.88 4.19 14.47", "H 2.97 1.34 14.46", "H 8.63 7.00 14.45", "H 6.87 8.71 13.78", "H 1.21 3.04 13.78", "Cl 5.69 0.03 13.28", "Cl 0.04 5.69 13.28", "Cl 7.28 4.09 12.68", "Cl 1.63 9.75 12.68", "Cl 9.72 1.65 12.58", "Cl 4.07 7.31 12.58", "H 5.05 5.00 10.98", "H 10.70 10.66 10.98", "H 6.28 6.20 10.87", "H 0.62 0.55 10.87"], "others": ["Ge 8.32 8.26 13.67", "Ge 2.66 2.60 13.66", "Ge 8.95 7.97 11.34", "Ge 3.29 2.31 11.34", "Ge 8.47 2.88 11.31", "Ge 2.81 8.54 11.31", "Ge 10.76 6.23 11.26", "Ge 5.10 0.57 11.26", "Ge 9.87 9.79 10.04", "Ge 4.21 4.14 10.04", "Ge 1.35 7.10 9.99", "Ge 7.00 1.44 9.99", "Ge 7.17 7.06 9.98", "Ge 1.51 1.40 9.98", "Ge 9.90 4.32 9.97", "Ge 4.25 9.98 9.97", "Ge 8.45 11.27 8.67", "Ge 2.80 5.61 8.67", "Ge 5.71 8.51 8.65", "Ge 0.05 2.85 8.65", "Ge 0.01 8.54 8.53", "Ge 5.67 2.88 8.53", "Ge 8.45 5.63 8.50", "Ge 2.80 11.28 8.50"]}, "run_times": ["r²SCAN+rVV10 relaxation of the starting surface in our DFT code, with other functionals' single points (72 atoms): 644 s on 16 vCPUs (AMD EPYC).", "r²SCAN+rVV10 relaxations of a gas in our DFT code, with other functionals' single points, 5 runs (1 to 5 atoms): 81 to 606 s each on 8 vCPUs (AMD EPYC, AMD EPYC 9755).", "r²SCAN+rVV10 relaxations with the treatment undone, in our DFT code (72 atoms): 435 s on 16 vCPUs (Intel Xeon 6975P-C).", "r²SCAN+rVV10 relaxations of the surfaces that products leave behind, in our DFT code, with other functionals' single points, 2 runs (71 to 83 atoms): 2,861 to 7,258 s each on 16 vCPUs (AMD EPYC, Intel Xeon 6975P-C).", "HSE06 single points in our DFT code, from r²SCAN+rVV10's states (71 atoms): 132 s on one H200.", "basin hopping on the learned potentials PET-MAD-XS and PET-MAD-S (1.6), 2 runs (88 atoms): 2,100 to 2,475 s each on 16 vCPUs (AMD EPYC).", "random changes to structures, with no calculation: 7 s on 4 vCPUs (AMD EPYC).", "relaxations with a learned potential, and not DFT, 3 runs (88 atoms): 1 to 22 s each on one shared H100.", "r²SCAN+rVV10 relaxations of a coverage's candidates in our DFT code, with other functionals' single points, 2 runs (88 atoms): 954 to 1,994 s each on 16 vCPUs (AMD EPYC, Intel Xeon 6975P-C).", "HSE06 single points in our DFT code, from r²SCAN+rVV10's states (88 atoms): 167 s on one H100.", "a look for atoms to remove, on the learned potential PET-MAD-S (1.6): 39 s on 16 vCPUs (Intel Xeon)."]}